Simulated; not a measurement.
{"formula": "VCr5Ga2", "space_group": "P-4m2", "property": "band gap", "method": {"name": "HSE06, without phonons or spin–orbit coupling", "program": "dft", "known_error": "In our tests HSE06 closed several narrow gaps, of up to 0.3 eV, and an optical one of 0.75 eV. A zero can also be false where the real crystal has a lower symmetry."}, "notes": ["The remaining notes are on the crystal's structure and ground state.", "r²SCAN puts the magnetic metals Cr, Fe and Co too low in energy beside many of their compounds, so one that has been made can seem unstable, most of all where that element is among its competing phases.", "r²SCAN can give a metal moments that are too large, or that the real one lacks, and can choose the wrong order."], "caution": "Some of these results are doubtful; see the notes after them.", "structure": {"cell": {"a": 4.596, "c": 4.572}, "sites": [["V", "1a", 0, 0, 0], ["Cr", "1d", 0, 0, 0.5], ["Cr", "4k", 0.252, 0.5, 0.2485], ["Ga", "2g", 0, 0.5, 0.7467]], "relaxed_in": "r²SCAN", "starting_structure": "a calculated one from the Open Quantum Materials Database"}, "values": {"band_gap_eV": 0.0}, "ground_state": {"method": "r²SCAN", "program": "dft", "energy_above_hull_meV_per_atom": 172, "band_gap_eV": 0.0, "magnetic_order": "antiferromagnetic"}, "notes_on_the_results": {"notes": ["The moments change markedly in HSE06: one on Cr is 2.42 μB, against 0.99 μB in r²SCAN.", "In a metal a hybrid usually overstates the moments of d electrons, so the larger moment needn't be the right one."]}, "run_times": {"this_property": ["HSE06 single point with band energies (16 atoms, 108 k-points, bands at 10 k-points, spin-polarised): 36 min on 16 vCPUs (AMD EPYC).", "HSE06 single point (16 atoms, 108 k-points, spin-polarised): 5.0 min on 16 vCPUs (AMD EPYC).", "Together these used 11 vCPU-hours."]}}